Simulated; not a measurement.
{"material": "amorphous Ti₀.₇Zr₀.₃O₂ on GaN", "family": "amorphous insulators on GaN and silicon carbide", "design": {"channel": "GaN", "host": "Ti", "guest": "Zr", "share": 0.3, "nitrogen": 0}, "what": "one periodic stack of amorphous Ti₀.₇Zr₀.₃O₂ and GaN(0001), with two interfaces", "formula": "Ga120Ti25Zr11H18N120O81", "method": "Quenched from the melt with the learned potential PET-MAD, and partly relaxed in r²SCAN with the channel's inner planes held. The barriers use this stack's line-up, HSE06 edges for the channel, and dielectric-dependent PBE0 edges for the vibrating glass. The channel is two mirrored halves, whose backs are capped with hydrogen and face each other across a gap.", "check_against_measurements": {"summary": "Barriers for holes were compared with 18 photoemission values from three groups, mostly of simple oxides on GaN. A change of insulator within one group's values was 0.63 eV off, against 1.03 eV for predicting no change, but among the metal oxides alone it was hardly better than predicting no change. Barriers for electrons failed the same check (1.6 eV off, no better than no change), and oxynitrides, the interface's own dipole and the other properties are unchecked.", "properties": {"barrier for holes": {"bar": "missed, with an error in a change of 0.63 eV, where 0.5 was allowed and predicting no change gives 1.03", "least_change_taken_as_resolved": "0.65 eV"}}, "failed": {"barrier for electrons": "an error in a change of 1.63 eV, against a bar of 0.50 and 1.60 for predicting no change"}}, "known_limit": "Against 12 measured cases on GaN and SiC, ten of this method's conduction edges were within about 0.8 eV, as often high as low. MgO's was about 3 eV too low, and that of an oxide of Al and Ti 1.5 eV too high. So a change in the barrier for electrons between insulators was no better than predicting none.", "caveats": ["By our own rule, a cell is partly crystallised if its cations' strongest Bragg peak is over half a perfect crystal's. Glassy ones have 0.15 to 0.4 of it, and some lie between.", "The hybrid's gaps of these glasses can miss those of real films by about 2 eV either way. Silica's is 9.9 eV against a measured 8.9 (Afanas'ev and Stesmans, 2000), and MgO's barriers on GaN are 2.3 eV for holes and 0.1 for electrons, against a measured 1.2 and 2.8 (Supardan and colleagues, 2019)."], "against_photoemission": "This very pair wasn't compared. In the check's TiO₂ on GaN, the insulator's conduction edge over the channel's valence edge is 0.53 eV above one group's measured value, and the barrier for holes is 0.34 eV above one group's measured value. This design may miss by another amount.", "quench_ps": 13.8, "partly_crystallised": false, "strongest_bragg_peak_of_the_cations": 0.213, "barriers_ev": {"electrons": 0.628, "holes": 0.824}, "r2scan_gap_at_one_k_point_ev": 2.3, "largest_force_left_ev_angstrom": 0.123, "structure_from_learned_potential": {"lattice_angstrom": [[9.567, 5.524, 0.0], [-9.567, 5.524, 0.0], [0.0, 0.0, 46.691]], "sites_fractional": [["Ga", 0.9986, 0.4989, 0.5998], ["Ga", 0.1649, 0.8337, 0.6013], ["Ga", 0.9977, 0.9985, 0.6014], ["Ga", 0.162, 0.3318, 0.5987], ["Ga", 0.3324, 0.6648, 0.6035], ["Ga", 0.3303, 0.163, 0.6003], ["Ga", 0.4961, 0.4961, 0.6012], ["Ga", 0.6667, 0.8369, 0.6022], ["Ga", 0.493, 0.9982, 0.602], ["Ga", 0.6656, 0.3338, 0.5993], ["Ga", 0.8329, 0.6659, 0.5989], ["Ga", 0.8334, 0.1653, 0.6022], ["N", 0.1675, 0.6671, 0.5883], ["N", 0.3291, 0.9984, 0.5863], ["N", 0.1627, 0.1642, 0.5868], ["N", 0.3312, 0.5001, 0.5872], ["N", 0.4977, 0.8327, 0.5887], ["N", 0.4973, 0.3309, 0.5867], ["N", 0.6629, 0.6663, 0.5887], ["N", 0.8327, 1.0, 0.5871], ["N", 0.6646, 0.1633, 0.5887], ["N", 0.8334, 0.5, 0.5855], ["N", 0.9995, 0.8341, 0.5866], ["N", 0.9959, 0.3314, 0.5865], ["Ga", 0.1674, 0.6671, 0.546], ["Ga", 0.3328, 0.9998, 0.5451], ["Ga", 0.1659, 0.1657, 0.5452], ["Ga", 0.3333, 0.5008, 0.5455], ["Ga", 0.4995, 0.8331, 0.5463], ["Ga", 0.4994, 0.333, 0.5452], ["Ga", 0.6658, 0.6669, 0.5459], ["Ga", 0.8335, 0.0001, 0.5456], ["Ga", 0.6665, 0.1656, 0.546], ["Ga", 0.8337, 0.5, 0.5446], ["Ga", 0.0007, 0.8341, 0.5452], ["Ga", 0.9989, 0.3327, 0.545], ["N", 0.0, 0.5, 0.5316], ["N", 0.1667, 0.8333, 0.5316], ["N", 0.0, 0.0, 0.5316], ["N", 0.1667, 0.3333, 0.5316], ["N", 0.3333, 0.6667, 0.5316], ["N", 0.3333, 0.1667, 0.5316], ["N", 0.5, 0.5, 0.5316], ["N", 0.6667, 0.8333, 0.5316], ["N", 0.5, 0.0, 0.5316], ["N", 0.6667, 0.3333, 0.5316], ["N", 0.8333, 0.6667, 0.5316], ["N", 0.8333, 0.1667, 0.5316], ["Ga", 0.0, 0.5, 0.4897], ["Ga", 0.1667, 0.8333, 0.4897], ["Ga", 0.0, 0.0, 0.4897], ["Ga", 0.1667, 0.3333, 0.4897], ["Ga", 0.3333, 0.6667, 0.4897], ["Ga", 0.3333, 0.1667, 0.4897], ["Ga", 0.5, 0.5, 0.4897], ["Ga", 0.6667, 0.8333, 0.4897], ["Ga", 0.5, 0.0, 0.4897], ["Ga", 0.6667, 0.3333, 0.4897], ["Ga", 0.8333, 0.6667, 0.4897], ["Ga", 0.8333, 0.1667, 0.4897], ["N", 0.1667, 0.6667, 0.476], ["N", 0.3333, 1.0, 0.476], ["N", 0.1667, 0.1667, 0.476], ["N", 0.3333, 0.5, 0.476], ["N", 0.5, 0.8333, 0.476], ["N", 0.5, 0.3333, 0.476], ["N", 0.6667, 0.6667, 0.476], ["N", 0.8333, 1.0, 0.476], ["N", 0.6667, 0.1667, 0.476], ["N", 0.8333, 0.5, 0.476], ["N", 0.0, 0.8333, 0.476], ["N", 1.0, 0.3333, 0.476], ["Ga", 0.1667, 0.6667, 0.434], ["Ga", 0.3333, 1.0, 0.434], ["Ga", 0.1667, 0.1667, 0.434], ["Ga", 0.3333, 0.5, 0.434], ["Ga", 0.5, 0.8333, 0.434], ["Ga", 0.5, 0.3333, 0.434], ["Ga", 0.6667, 0.6667, 0.434], ["Ga", 0.8333, 1.0, 0.434], ["Ga", 0.6667, 0.1667, 0.434], ["Ga", 0.8333, 0.5, 0.434], ["Ga", 0.0, 0.8333, 0.434], ["Ga", 1.0, 0.3333, 0.434], ["N", 0.0, 0.5, 0.4203], ["N", 0.1667, 0.8333, 0.4203], ["N", 0.0, 0.0, 0.4203], ["N", 0.1667, 0.3333, 0.4203], ["N", 0.3333, 0.6667, 0.4203], ["N", 0.3333, 0.1667, 0.4203], ["N", 0.5, 0.5, 0.4203], ["N", 0.6667, 0.8333, 0.4203], ["N", 0.5, 0.0, 0.4203], ["N", 0.6667, 0.3333, 0.4203], ["N", 0.8333, 0.6667, 0.4203], ["N", 0.8333, 0.1667, 0.4203], ["Ga", 0.0, 0.5, 0.3784], ["Ga", 0.1667, 0.8333, 0.3784], ["Ga", 0.0, 0.0, 0.3784], ["Ga", 0.1667, 0.3333, 0.3784], ["Ga", 0.3333, 0.6667, 0.3784], ["Ga", 0.3333, 0.1667, 0.3784], ["Ga", 0.5, 0.5, 0.3784], ["Ga", 0.6667, 0.8333, 0.3784], ["Ga", 0.5, 0.0, 0.3784], ["Ga", 0.6667, 0.3333, 0.3784], ["Ga", 0.8333, 0.6667, 0.3784], ["Ga", 0.8333, 0.1667, 0.3784], ["N", 0.1667, 0.6667, 0.3647], ["N", 0.3333, 1.0, 0.3647], ["N", 0.1667, 0.1667, 0.3647], ["N", 0.3333, 0.5, 0.3647], ["N", 0.5, 0.8333, 0.3647], ["N", 0.5, 0.3333, 0.3647], ["N", 0.6667, 0.6667, 0.3647], ["N", 0.8333, 1.0, 0.3647], ["N", 0.6667, 0.1667, 0.3647], ["N", 0.8333, 0.5, 0.3647], ["N", 0.0, 0.8333, 0.3647], ["N", 1.0, 0.3333, 0.3647], ["H", 0.3333, 1.0, 0.3429], ["H", 0.1667, 0.1667, 0.3429], ["H", 0.3333, 0.5, 0.3429], ["H", 0.5, 0.8333, 0.3429], ["H", 0.6667, 0.6667, 0.3429], ["H", 0.6667, 0.1667, 0.3429], ["H", 0.8333, 0.5, 0.3429], ["H", 0.0, 0.8333, 0.3429], ["H", 1.0, 0.3333, 0.3429], ["Ga", 0.0029, 0.4986, 0.0001], ["Ga", 0.163, 0.8289, 0.9982], ["Ga", 0.0048, 0.0012, 0.0009], ["Ga", 0.1678, 0.3349, 0.0011], ["Ga", 0.3313, 0.6662, 0.0001], ["Ga", 0.3337, 0.167, 0.0015], ["Ga", 0.5062, 0.5029, 0.9997], ["Ga", 0.6652, 0.8333, 0.0024], ["Ga", 0.4994, 0.9975, 0.0008], ["Ga", 0.6671, 0.3324, 0.9996], ["Ga", 0.8363, 0.6708, 0.9995], ["Ga", 0.8364, 0.1701, 0.0005], ["N", 0.1665, 0.6668, 0.0142], ["N", 0.3304, 0.9963, 0.0131], ["N", 0.1692, 0.1693, 0.0147], ["N", 0.3375, 0.5021, 0.0128], ["N", 0.4979, 0.8323, 0.0144], ["N", 0.5017, 0.335, 0.0139], ["N", 0.6705, 0.6692, 0.0148], ["N", 0.8355, 0.0011, 0.0129], ["N", 0.6668, 0.165, 0.0139], ["N", 0.8342, 0.501, 0.012], ["N", 0.0019, 0.8333, 0.0142], ["N", 0.0022, 0.334, 0.0151], ["Ga", 0.1666, 0.6671, 0.0555], ["Ga", 0.3322, 0.9987, 0.0553], ["Ga", 0.1671, 0.1672, 0.0561], ["Ga", 0.3342, 0.5005, 0.0552], ["Ga", 0.4992, 0.8331, 0.056], ["Ga", 0.5005, 0.3339, 0.0556], ["Ga", 0.6675, 0.6666, 0.0559], ["Ga", 0.8342, 0.0006, 0.0554], ["Ga", 0.6668, 0.1666, 0.0555], ["Ga", 0.8336, 0.5004, 0.0549], ["Ga", 0.0006, 0.833, 0.0555], ["Ga", 0.0005, 0.3337, 0.0561], ["N", 0.0, 0.5, 0.0693], ["N", 0.1667, 0.8333, 0.0693], ["N", 0.0, 0.0, 0.0693], ["N", 0.1667, 0.3333, 0.0693], ["N", 0.3333, 0.6667, 0.0693], ["N", 0.3333, 0.1667, 0.0693], ["N", 0.5, 0.5, 0.0693], ["N", 0.6667, 0.8333, 0.0693], ["N", 0.5, 0.0, 0.0693], ["N", 0.6667, 0.3333, 0.0693], ["N", 0.8333, 0.6667, 0.0693], ["N", 0.8333, 0.1667, 0.0693], ["Ga", 0.0, 0.5, 0.1112], ["Ga", 0.1667, 0.8333, 0.1112], ["Ga", 0.0, 0.0, 0.1112], ["Ga", 0.1667, 0.3333, 0.1112], ["Ga", 0.3333, 0.6667, 0.1112], ["Ga", 0.3333, 0.1667, 0.1112], ["Ga", 0.5, 0.5, 0.1112], ["Ga", 0.6667, 0.8333, 0.1112], ["Ga", 0.5, 0.0, 0.1112], ["Ga", 0.6667, 0.3333, 0.1112], ["Ga", 0.8333, 0.6667, 0.1112], ["Ga", 0.8333, 0.1667, 0.1112], ["N", 0.1667, 0.6667, 0.125], ["N", 0.3333, 1.0, 0.125], ["N", 0.1667, 0.1667, 0.125], ["N", 0.3333, 0.5, 0.125], ["N", 0.5, 0.8333, 0.125], ["N", 0.5, 0.3333, 0.125], ["N", 0.6667, 0.6667, 0.125], ["N", 0.8333, 1.0, 0.125], ["N", 0.6667, 0.1667, 0.125], ["N", 0.8333, 0.5, 0.125], ["N", 0.0, 0.8333, 0.125], ["N", 1.0, 0.3333, 0.125], ["Ga", 0.1667, 0.6667, 0.1669], ["Ga", 0.3333, 1.0, 0.1669], ["Ga", 0.1667, 0.1667, 0.1669], ["Ga", 0.3333, 0.5, 0.1669], ["Ga", 0.5, 0.8333, 0.1669], ["Ga", 0.5, 0.3333, 0.1669], ["Ga", 0.6667, 0.6667, 0.1669], ["Ga", 0.8333, 1.0, 0.1669], ["Ga", 0.6667, 0.1667, 0.1669], ["Ga", 0.8333, 0.5, 0.1669], ["Ga", 0.0, 0.8333, 0.1669], ["Ga", 1.0, 0.3333, 0.1669], ["N", 0.0, 0.5, 0.1806], ["N", 0.1667, 0.8333, 0.1806], ["N", 0.0, 0.0, 0.1806], ["N", 0.1667, 0.3333, 0.1806], ["N", 0.3333, 0.6667, 0.1806], ["N", 0.3333, 0.1667, 0.1806], ["N", 0.5, 0.5, 0.1806], ["N", 0.6667, 0.8333, 0.1806], ["N", 0.5, 0.0, 0.1806], ["N", 0.6667, 0.3333, 0.1806], ["N", 0.8333, 0.6667, 0.1806], ["N", 0.8333, 0.1667, 0.1806], ["Ga", 0.0, 0.5, 0.2225], ["Ga", 0.1667, 0.8333, 0.2225], ["Ga", 0.0, 0.0, 0.2225], ["Ga", 0.1667, 0.3333, 0.2225], ["Ga", 0.3333, 0.6667, 0.2225], ["Ga", 0.3333, 0.1667, 0.2225], ["Ga", 0.5, 0.5, 0.2225], ["Ga", 0.6667, 0.8333, 0.2225], ["Ga", 0.5, 0.0, 0.2225], ["Ga", 0.6667, 0.3333, 0.2225], ["Ga", 0.8333, 0.6667, 0.2225], ["Ga", 0.8333, 0.1667, 0.2225], ["N", 0.1667, 0.6667, 0.2362], ["N", 0.3333, 1.0, 0.2362], ["N", 0.1667, 0.1667, 0.2362], ["N", 0.3333, 0.5, 0.2362], ["N", 0.5, 0.8333, 0.2362], ["N", 0.5, 0.3333, 0.2362], ["N", 0.6667, 0.6667, 0.2362], ["N", 0.8333, 1.0, 0.2362], ["N", 0.6667, 0.1667, 0.2362], ["N", 0.8333, 0.5, 0.2362], ["N", 0.0, 0.8333, 0.2362], ["N", 1.0, 0.3333, 0.2362], ["H", 0.3333, 1.0, 0.2581], ["H", 0.1667, 0.1667, 0.2581], ["H", 0.3333, 0.5, 0.2581], ["H", 0.5, 0.8333, 0.2581], ["H", 0.6667, 0.6667, 0.2581], ["H", 0.6667, 0.1667, 0.2581], ["H", 0.8333, 0.5, 0.2581], ["H", 0.0, 0.8333, 0.2581], ["H", 1.0, 0.3333, 0.2581], ["O", 0.667, 0.1915, 0.728], ["Zr", 0.3185, 0.6177, 0.7623], ["O", 0.2836, 0.1237, 0.8554], ["O", 0.3361, 0.6582, 0.6429], ["O", 0.8419, 0.4993, 0.8753], ["O", 0.2116, 0.9711, 0.7956], ["O", 0.6882, 0.3711, 0.6377], ["Ti", 0.5863, 0.6455, 0.8729], ["O", 0.4387, 0.7448, 0.7323], ["Ti", 0.327, 0.9198, 0.6688], ["O", 0.167, 0.447, 0.6889], ["O", 0.8431, 0.7154, 0.9602], ["Ti", 0.9992, 0.3249, 0.9388], ["O", 0.9816, 0.1751, 0.7582], ["O", 0.6326, 0.8168, 0.9627], ["O", 0.6789, 0.4351, 0.6926], ["O", 0.9615, 0.0527, 0.8162], ["Ti", 0.1783, 0.183, 0.9393], ["O", 0.2143, 0.2814, 0.8151], ["Zr", 0.9697, 0.4249, 0.8773], ["O", 0.8666, 0.1635, 0.6417], ["O", 0.3111, 0.2795, 0.9113], ["O", 0.7715, 0.696, 0.8685], ["Ti", 0.784, 0.3707, 0.7149], ["O", 0.8535, 0.0228, 0.8692], ["Ti", 0.8398, 0.0564, 0.9042], ["O", 0.1635, 0.3213, 0.9613], ["O", 0.055, 0.01, 0.9629], ["O", 0.6926, 0.8798, 0.6411], ["O", 0.126, 0.7865, 0.9588], ["O", 0.8704, 0.3646, 0.683], ["Ti", 0.6733, 0.6981, 0.9432], ["O", 0.4574, 0.8697, 0.6841], ["O", 0.6589, 0.9947, 0.7564], ["O", 0.9752, 0.9693, 0.6414], ["O", 0.8401, 0.2673, 0.7892], ["O", 0.008, 0.8672, 0.8456], ["O", 0.5401, 0.4566, 0.741], ["O", 0.3103, 0.7828, 0.913], ["O", 0.4708, 0.1434, 0.9074], ["Zr", 0.6646, 0.6029, 0.7745], ["Zr", 0.1243, 0.2626, 0.7245], ["Ti", 0.4949, 0.1574, 0.9454], ["O", 0.0341, 0.4917, 0.9616], ["O", 0.8618, 0.6637, 0.6379], ["O", 0.2051, 0.1393, 0.7336], ["Zr", 0.9379, 0.496, 0.7721], ["O", 0.2828, 0.5621, 0.8384], ["Ti", 0.8072, 0.17, 0.7551], ["O", 0.9438, 0.6561, 0.6841], ["O", 0.0069, 0.7385, 0.9059], ["O", 0.1461, 0.644, 0.7489], ["O", 0.986, 0.3264, 0.8434], ["O", 0.0283, 0.1727, 0.9207], ["Ti", 0.172, 0.6659, 0.9375], ["Ti", 0.3114, 0.1358, 0.8933], ["O", 0.344, 0.3323, 0.6936], ["O", 0.9912, 0.1828, 0.6888], ["Zr", 0.5224, 0.9701, 0.724], ["Ti", 0.834, 0.4911, 0.6573], ["O", 0.5437, 0.6331, 0.6944], ["Ti", 0.1727, 0.6251, 0.8209], ["O", 0.0997, 0.5035, 0.9117], ["O", 0.2469, 0.4372, 0.7442], ["O", 0.8547, 0.8474, 0.6857], ["O", 0.6547, 0.9827, 0.9121], ["O", 0.4771, 0.4833, 0.8519], ["O", 0.7636, 0.4999, 0.7832], ["Ti", 0.5301, 0.4587, 0.7044], ["O", 0.4608, 0.4644, 0.6402], ["Zr", 0.4914, 0.8363, 0.9312], ["O", 0.982, 0.4732, 0.6393], ["Zr", 0.8174, 0.8649, 0.8383], ["O", 0.4409, 0.9968, 0.6395], ["O", 0.1585, 0.0155, 0.9149], ["O", 0.3092, 0.7549, 0.7957], ["O", 0.3456, 0.1696, 0.9615], ["O", 0.0845, 0.6373, 0.8545], ["O", 0.1553, 0.8427, 0.6412], ["Ti", 0.1974, 0.8242, 0.7752], ["O", 0.0514, 0.6758, 0.7979], ["O", 0.607, 0.7824, 0.8523], ["O", 0.3539, 0.9492, 0.7488], ["O", 0.451, 0.5595, 0.79], ["O", 0.1126, 0.4755, 0.7938], ["Ti", 0.9485, 0.6883, 0.8698], ["O", 0.9206, 0.3551, 0.7382], ["Ti", 0.3118, 0.3169, 0.6545], ["Zr", 0.1465, 0.0523, 0.8243], ["O", 0.5558, 0.685, 0.9118], ["O", 0.7387, 0.7455, 0.743], ["O", 0.8653, 0.2046, 0.9621], ["O", 0.1557, 0.3255, 0.639], ["O", 0.1392, 0.9088, 0.6917], ["Ti", 0.2447, 0.0083, 0.724], ["O", 0.0939, 0.8424, 0.7433], ["O", 0.8898, 0.5557, 0.7332], ["O", 0.4911, 0.9948, 0.9602], ["O", 0.6429, 0.301, 0.9608], ["O", 0.559, 0.5412, 0.9617], ["Ti", 0.83, 0.9986, 0.6633], ["O", 0.3234, 0.6849, 0.9605], ["O", 0.8761, 0.258, 0.9053], ["O", 0.7482, 0.747, 0.8046], ["O", 0.3089, 0.169, 0.6395], ["O", 0.7151, 0.9622, 0.7], ["Ti", 0.9954, 0.8592, 0.9344], ["Zr", 0.3499, 0.6537, 0.6838], ["Ti", 0.9936, 0.822, 0.6619], ["O", 0.3996, 0.0542, 0.6991], ["Ti", 0.7052, 0.7958, 0.7091], ["O", 0.2088, 0.7195, 0.693], ["Zr", 0.0109, 0.2559, 0.8067], ["Ti", 0.3595, 0.4664, 0.8234], ["O", 0.8518, 0.8795, 0.9211], ["Ti", 0.0624, 0.7009, 0.7159], ["Ti", 0.0195, 0.3344, 0.6655]]}, "structure_after_r2scan": {"lattice_angstrom": [[9.567, 5.524, 0.0], [-9.567, 5.524, 0.0], [0.0, 0.0, 46.691]], "sites_fractional": [["Ga", 0.9986, 0.4986, 0.5998], ["Ga", 0.1653, 0.8338, 0.6012], ["Ga", 0.9978, 0.9982, 0.6013], ["Ga", 0.1626, 0.3322, 0.5985], ["Ga", 0.3329, 0.6648, 0.6035], ["Ga", 0.3304, 0.1639, 0.6004], ["Ga", 0.4962, 0.4962, 0.6011], ["Ga", 0.6668, 0.8372, 0.602], ["Ga", 0.4934, 0.9988, 0.6019], ["Ga", 0.6659, 0.3341, 0.5993], ["Ga", 0.8335, 0.6659, 0.5989], ["Ga", 0.8345, 0.1654, 0.602], ["N", 0.1676, 0.6671, 0.5883], ["N", 0.3293, 0.999, 0.5864], ["N", 0.1629, 0.1644, 0.5868], ["N", 0.3317, 0.5004, 0.5871], ["N", 0.4979, 0.8332, 0.5886], ["N", 0.4977, 0.3312, 0.5867], ["N", 0.6636, 0.6666, 0.5887], ["N", 0.8333, 0.0002, 0.5869], ["N", 0.6655, 0.1638, 0.5887], ["N", 0.8339, 0.5002, 0.5855], ["N", 0.9999, 0.8341, 0.5866], ["N", 0.9964, 0.3315, 0.5863], ["Ga", 0.1675, 0.6671, 0.546], ["Ga", 0.3328, 0.9999, 0.5452], ["Ga", 0.1659, 0.1657, 0.5453], ["Ga", 0.3334, 0.5009, 0.5455], ["Ga", 0.4995, 0.8332, 0.5463], ["Ga", 0.4994, 0.333, 0.5452], ["Ga", 0.6659, 0.6669, 0.5459], ["Ga", 0.8337, 0.0002, 0.5455], ["Ga", 0.6666, 0.1657, 0.5461], ["Ga", 0.8338, 0.5001, 0.5446], ["Ga", 0.0008, 0.8342, 0.5452], ["Ga", 0.999, 0.3327, 0.545], ["N", 0.0, 0.5, 0.5316], ["N", 0.1667, 0.8333, 0.5316], ["N", 0.0, 0.0, 0.5316], ["N", 0.1667, 0.3333, 0.5316], ["N", 0.3333, 0.6667, 0.5316], ["N", 0.3333, 0.1667, 0.5316], ["N", 0.5, 0.5, 0.5316], ["N", 0.6667, 0.8333, 0.5316], ["N", 0.5, 0.0, 0.5316], ["N", 0.6667, 0.3333, 0.5316], ["N", 0.8333, 0.6667, 0.5316], ["N", 0.8333, 0.1667, 0.5316], ["Ga", 0.0, 0.5, 0.4897], ["Ga", 0.1667, 0.8333, 0.4897], ["Ga", 0.0, 0.0, 0.4897], ["Ga", 0.1667, 0.3333, 0.4897], ["Ga", 0.3333, 0.6667, 0.4897], ["Ga", 0.3333, 0.1667, 0.4897], ["Ga", 0.5, 0.5, 0.4897], ["Ga", 0.6667, 0.8333, 0.4897], ["Ga", 0.5, 0.0, 0.4897], ["Ga", 0.6667, 0.3333, 0.4897], ["Ga", 0.8333, 0.6667, 0.4897], ["Ga", 0.8333, 0.1667, 0.4897], ["N", 0.1667, 0.6667, 0.476], ["N", 0.3333, 1.0, 0.476], ["N", 0.1667, 0.1667, 0.476], ["N", 0.3333, 0.5, 0.476], ["N", 0.5, 0.8333, 0.476], ["N", 0.5, 0.3333, 0.476], ["N", 0.6667, 0.6667, 0.476], ["N", 0.8333, 1.0, 0.476], ["N", 0.6667, 0.1667, 0.476], ["N", 0.8333, 0.5, 0.476], ["N", 0.0, 0.8333, 0.476], ["N", 1.0, 0.3333, 0.476], ["Ga", 0.1667, 0.6667, 0.434], ["Ga", 0.3333, 1.0, 0.434], ["Ga", 0.1667, 0.1667, 0.434], ["Ga", 0.3333, 0.5, 0.434], ["Ga", 0.5, 0.8333, 0.434], ["Ga", 0.5, 0.3333, 0.434], ["Ga", 0.6667, 0.6667, 0.434], ["Ga", 0.8333, 1.0, 0.434], ["Ga", 0.6667, 0.1667, 0.434], ["Ga", 0.8333, 0.5, 0.434], ["Ga", 0.0, 0.8333, 0.434], ["Ga", 1.0, 0.3333, 0.434], ["N", 0.0, 0.5, 0.4203], ["N", 0.1667, 0.8333, 0.4203], ["N", 0.0, 0.0, 0.4203], ["N", 0.1667, 0.3333, 0.4203], ["N", 0.3333, 0.6667, 0.4203], ["N", 0.3333, 0.1667, 0.4203], ["N", 0.5, 0.5, 0.4203], ["N", 0.6667, 0.8333, 0.4203], ["N", 0.5, 0.0, 0.4203], ["N", 0.6667, 0.3333, 0.4203], ["N", 0.8333, 0.6667, 0.4203], ["N", 0.8333, 0.1667, 0.4203], ["Ga", 0.0, 0.5, 0.3784], ["Ga", 0.1667, 0.8333, 0.3784], ["Ga", 0.0, 0.0, 0.3784], ["Ga", 0.1667, 0.3333, 0.3784], ["Ga", 0.3333, 0.6667, 0.3784], ["Ga", 0.3333, 0.1667, 0.3784], ["Ga", 0.5, 0.5, 0.3784], ["Ga", 0.6667, 0.8333, 0.3784], ["Ga", 0.5, 0.0, 0.3784], ["Ga", 0.6667, 0.3333, 0.3784], ["Ga", 0.8333, 0.6667, 0.3784], ["Ga", 0.8333, 0.1667, 0.3784], ["N", 0.1667, 0.6667, 0.3647], ["N", 0.3333, 1.0, 0.3647], ["N", 0.1667, 0.1667, 0.3647], ["N", 0.3333, 0.5, 0.3647], ["N", 0.5, 0.8333, 0.3647], ["N", 0.5, 0.3333, 0.3647], ["N", 0.6667, 0.6667, 0.3647], ["N", 0.8333, 1.0, 0.3647], ["N", 0.6667, 0.1667, 0.3647], ["N", 0.8333, 0.5, 0.3647], ["N", 0.0, 0.8333, 0.3647], ["N", 1.0, 0.3333, 0.3647], ["H", 0.3333, 1.0, 0.3429], ["H", 0.1667, 0.1667, 0.3429], ["H", 0.3333, 0.5, 0.3429], ["H", 0.5, 0.8333, 0.3429], ["H", 0.6667, 0.6667, 0.3429], ["H", 0.6667, 0.1667, 0.3429], ["H", 0.8333, 0.5, 0.3429], ["H", 0.0, 0.8333, 0.3429], ["H", 1.0, 0.3333, 0.3429], ["Ga", 0.0036, 0.4988, 0.0], ["Ga", 0.163, 0.8287, 0.998], ["Ga", 0.0056, 0.0018, 0.0006], ["Ga", 0.168, 0.3351, 0.0008], ["Ga", 0.332, 0.6666, 0.0001], ["Ga", 0.3341, 0.1674, 0.0014], ["Ga", 0.5063, 0.5028, 0.9996], ["Ga", 0.6655, 0.8337, 0.0022], ["Ga", 0.4998, 0.9981, 0.0007], ["Ga", 0.6673, 0.3326, 0.9993], ["Ga", 0.8366, 0.6715, 0.9991], ["Ga", 0.8369, 0.1705, 0.0001], ["N", 0.1671, 0.6672, 0.0141], ["N", 0.3307, 0.9965, 0.013], ["N", 0.1696, 0.1696, 0.0146], ["N", 0.3377, 0.5022, 0.0128], ["N", 0.4985, 0.8329, 0.0144], ["N", 0.5024, 0.3352, 0.0139], ["N", 0.671, 0.6696, 0.0146], ["N", 0.8361, 0.0014, 0.0128], ["N", 0.6675, 0.1656, 0.0137], ["N", 0.8348, 0.5016, 0.0118], ["N", 0.0023, 0.8338, 0.0139], ["N", 0.0027, 0.3341, 0.015], ["Ga", 0.1666, 0.6672, 0.0554], ["Ga", 0.3321, 0.9986, 0.0552], ["Ga", 0.1671, 0.1673, 0.056], ["Ga", 0.3342, 0.5005, 0.0552], ["Ga", 0.4992, 0.8332, 0.056], ["Ga", 0.5006, 0.334, 0.0555], ["Ga", 0.6676, 0.6667, 0.0558], ["Ga", 0.8342, 0.0007, 0.0553], ["Ga", 0.6669, 0.1667, 0.0555], ["Ga", 0.8336, 0.5005, 0.0548], ["Ga", 0.0006, 0.833, 0.0554], ["Ga", 0.0005, 0.3337, 0.056], ["N", 0.0, 0.5, 0.0693], ["N", 0.1667, 0.8333, 0.0693], ["N", 0.0, 0.0, 0.0693], ["N", 0.1667, 0.3333, 0.0693], ["N", 0.3333, 0.6667, 0.0693], ["N", 0.3333, 0.1667, 0.0693], ["N", 0.5, 0.5, 0.0693], ["N", 0.6667, 0.8333, 0.0693], ["N", 0.5, 0.0, 0.0693], ["N", 0.6667, 0.3333, 0.0693], ["N", 0.8333, 0.6667, 0.0693], ["N", 0.8333, 0.1667, 0.0693], ["Ga", 0.0, 0.5, 0.1112], ["Ga", 0.1667, 0.8333, 0.1112], ["Ga", 0.0, 0.0, 0.1112], ["Ga", 0.1667, 0.3333, 0.1112], ["Ga", 0.3333, 0.6667, 0.1112], ["Ga", 0.3333, 0.1667, 0.1112], ["Ga", 0.5, 0.5, 0.1112], ["Ga", 0.6667, 0.8333, 0.1112], ["Ga", 0.5, 0.0, 0.1112], ["Ga", 0.6667, 0.3333, 0.1112], ["Ga", 0.8333, 0.6667, 0.1112], ["Ga", 0.8333, 0.1667, 0.1112], ["N", 0.1667, 0.6667, 0.125], ["N", 0.3333, 1.0, 0.125], ["N", 0.1667, 0.1667, 0.125], ["N", 0.3333, 0.5, 0.125], ["N", 0.5, 0.8333, 0.125], ["N", 0.5, 0.3333, 0.125], ["N", 0.6667, 0.6667, 0.125], ["N", 0.8333, 1.0, 0.125], ["N", 0.6667, 0.1667, 0.125], ["N", 0.8333, 0.5, 0.125], ["N", 0.0, 0.8333, 0.125], ["N", 1.0, 0.3333, 0.125], ["Ga", 0.1667, 0.6667, 0.1669], ["Ga", 0.3333, 1.0, 0.1669], ["Ga", 0.1667, 0.1667, 0.1669], ["Ga", 0.3333, 0.5, 0.1669], ["Ga", 0.5, 0.8333, 0.1669], ["Ga", 0.5, 0.3333, 0.1669], ["Ga", 0.6667, 0.6667, 0.1669], ["Ga", 0.8333, 1.0, 0.1669], ["Ga", 0.6667, 0.1667, 0.1669], ["Ga", 0.8333, 0.5, 0.1669], ["Ga", 0.0, 0.8333, 0.1669], ["Ga", 1.0, 0.3333, 0.1669], ["N", 0.0, 0.5, 0.1806], ["N", 0.1667, 0.8333, 0.1806], ["N", 0.0, 0.0, 0.1806], ["N", 0.1667, 0.3333, 0.1806], ["N", 0.3333, 0.6667, 0.1806], ["N", 0.3333, 0.1667, 0.1806], ["N", 0.5, 0.5, 0.1806], ["N", 0.6667, 0.8333, 0.1806], ["N", 0.5, 0.0, 0.1806], ["N", 0.6667, 0.3333, 0.1806], ["N", 0.8333, 0.6667, 0.1806], ["N", 0.8333, 0.1667, 0.1806], ["Ga", 0.0, 0.5, 0.2225], ["Ga", 0.1667, 0.8333, 0.2225], ["Ga", 0.0, 0.0, 0.2225], ["Ga", 0.1667, 0.3333, 0.2225], ["Ga", 0.3333, 0.6667, 0.2225], ["Ga", 0.3333, 0.1667, 0.2225], ["Ga", 0.5, 0.5, 0.2225], ["Ga", 0.6667, 0.8333, 0.2225], ["Ga", 0.5, 0.0, 0.2225], ["Ga", 0.6667, 0.3333, 0.2225], ["Ga", 0.8333, 0.6667, 0.2225], ["Ga", 0.8333, 0.1667, 0.2225], ["N", 0.1667, 0.6667, 0.2362], ["N", 0.3333, 1.0, 0.2362], ["N", 0.1667, 0.1667, 0.2362], ["N", 0.3333, 0.5, 0.2362], ["N", 0.5, 0.8333, 0.2362], ["N", 0.5, 0.3333, 0.2362], ["N", 0.6667, 0.6667, 0.2362], ["N", 0.8333, 1.0, 0.2362], ["N", 0.6667, 0.1667, 0.2362], ["N", 0.8333, 0.5, 0.2362], ["N", 0.0, 0.8333, 0.2362], ["N", 1.0, 0.3333, 0.2362], ["H", 0.3333, 1.0, 0.2581], ["H", 0.1667, 0.1667, 0.2581], ["H", 0.3333, 0.5, 0.2581], ["H", 0.5, 0.8333, 0.2581], ["H", 0.6667, 0.6667, 0.2581], ["H", 0.6667, 0.1667, 0.2581], ["H", 0.8333, 0.5, 0.2581], ["H", 0.0, 0.8333, 0.2581], ["H", 1.0, 0.3333, 0.2581], ["O", 0.6665, 0.1916, 0.7278], ["Zr", 0.3189, 0.6181, 0.7625], ["O", 0.2834, 0.1227, 0.8557], ["O", 0.3364, 0.6577, 0.6428], ["O", 0.8388, 0.4993, 0.8748], ["O", 0.2106, 0.9725, 0.7957], ["O", 0.6878, 0.3713, 0.6375], ["Ti", 0.5841, 0.6459, 0.8726], ["O", 0.4374, 0.745, 0.7322], ["Ti", 0.3288, 0.9209, 0.6686], ["O", 0.1674, 0.4477, 0.6881], ["O", 0.8407, 0.7142, 0.9599], ["Ti", 0.9992, 0.3241, 0.9387], ["O", 0.9845, 0.1794, 0.7581], ["O", 0.6329, 0.8165, 0.9626], ["O", 0.6821, 0.4394, 0.6922], ["O", 0.9605, 0.0546, 0.8163], ["Ti", 0.1776, 0.1823, 0.9391], ["O", 0.2136, 0.2822, 0.8151], ["Zr", 0.9669, 0.425, 0.8773], ["O", 0.8682, 0.1629, 0.6414], ["O", 0.3109, 0.2781, 0.9108], ["O", 0.7683, 0.6962, 0.868], ["Ti", 0.7839, 0.3705, 0.7149], ["O", 0.8509, 0.0223, 0.8693], ["Ti", 0.839, 0.0547, 0.9046], ["O", 0.1635, 0.321, 0.9611], ["O", 0.0537, 0.0109, 0.9626], ["O", 0.6933, 0.8796, 0.6407], ["O", 0.1254, 0.7855, 0.9587], ["O", 0.8699, 0.3638, 0.6829], ["Ti", 0.67, 0.6947, 0.9433], ["O", 0.4588, 0.8694, 0.6837], ["O", 0.6633, 0.9959, 0.7553], ["O", 0.976, 0.9686, 0.6411], ["O", 0.8411, 0.2693, 0.7888], ["O", 0.0055, 0.8672, 0.8452], ["O", 0.5407, 0.4573, 0.741], ["O", 0.3099, 0.7812, 0.9133], ["O", 0.4709, 0.1411, 0.9077], ["Zr", 0.6643, 0.6033, 0.7744], ["Zr", 0.1268, 0.2643, 0.7242], ["Ti", 0.4941, 0.157, 0.9457], ["O", 0.0343, 0.4909, 0.9617], ["O", 0.8624, 0.6626, 0.6378], ["O", 0.2056, 0.1393, 0.7328], ["Zr", 0.9388, 0.4963, 0.7721], ["O", 0.2836, 0.5622, 0.8381], ["Ti", 0.8091, 0.172, 0.7548], ["O", 0.9489, 0.6559, 0.6836], ["O", 0.0006, 0.7398, 0.9054], ["O", 0.1468, 0.6441, 0.749], ["O", 0.9852, 0.3286, 0.8432], ["O", 0.03, 0.1739, 0.9201], ["Ti", 0.1722, 0.664, 0.9381], ["Ti", 0.3119, 0.1339, 0.8936], ["O", 0.3474, 0.3365, 0.6937], ["O", 0.993, 0.1837, 0.6887], ["Zr", 0.5227, 0.9689, 0.7237], ["Ti", 0.8333, 0.4902, 0.6574], ["O", 0.5449, 0.6352, 0.6941], ["Ti", 0.173, 0.626, 0.8209], ["O", 0.0977, 0.503, 0.9118], ["O", 0.2494, 0.4407, 0.7432], ["O", 0.8538, 0.8439, 0.685], ["O", 0.6543, 0.9849, 0.9123], ["O", 0.4784, 0.4826, 0.8516], ["O", 0.7658, 0.5025, 0.7828], ["Ti", 0.5322, 0.4611, 0.7044], ["O", 0.4587, 0.4641, 0.6399], ["Zr", 0.4918, 0.8367, 0.9313], ["O", 0.9809, 0.4711, 0.6391], ["Zr", 0.8148, 0.8665, 0.8382], ["O", 0.4427, 0.9981, 0.6394], ["O", 0.1596, 0.0142, 0.9151], ["O", 0.3094, 0.7558, 0.796], ["O", 0.3446, 0.1693, 0.9615], ["O", 0.0822, 0.6367, 0.8545], ["O", 0.1564, 0.8426, 0.641], ["Ti", 0.1988, 0.8265, 0.7754], ["O", 0.0524, 0.6766, 0.7978], ["O", 0.6032, 0.7811, 0.8515], ["O", 0.3545, 0.9488, 0.7488], ["O", 0.4501, 0.5593, 0.79], ["O", 0.114, 0.4767, 0.7935], ["Ti", 0.9453, 0.6886, 0.8693], ["O", 0.9216, 0.356, 0.7376], ["Ti", 0.3105, 0.3183, 0.6546], ["Zr", 0.146, 0.0533, 0.8246], ["O", 0.5562, 0.6868, 0.9117], ["O", 0.7404, 0.745, 0.7428], ["O", 0.8647, 0.2017, 0.9616], ["O", 0.156, 0.3274, 0.6386], ["O", 0.139, 0.9103, 0.6913], ["Ti", 0.2452, 0.0073, 0.7238], ["O", 0.0952, 0.8424, 0.7432], ["O", 0.8911, 0.5562, 0.7331], ["O", 0.4899, 0.9943, 0.9602], ["O", 0.6432, 0.302, 0.9604], ["O", 0.5544, 0.5382, 0.9614], ["Ti", 0.8306, 0.9969, 0.6629], ["O", 0.3245, 0.6837, 0.9606], ["O", 0.8777, 0.2586, 0.9052], ["O", 0.7465, 0.7486, 0.8043], ["O", 0.308, 0.1708, 0.6394], ["O", 0.7162, 0.9613, 0.6992], ["Ti", 0.9933, 0.8586, 0.9341], ["Zr", 0.3514, 0.6535, 0.6838], ["Ti", 0.9954, 0.8214, 0.6619], ["O", 0.4005, 0.0534, 0.6989], ["Ti", 0.7073, 0.7961, 0.7089], ["O", 0.211, 0.7217, 0.6932], ["Zr", 0.0114, 0.2573, 0.8067], ["Ti", 0.3601, 0.4663, 0.8234], ["O", 0.8517, 0.8816, 0.9209], ["Ti", 0.0642, 0.6997, 0.716], ["Ti", 0.0181, 0.3342, 0.6652]]}, "definitions": "The barrier for holes is the channel's valence edge less the insulator's, and that for electrons is the insulator's conduction edge less the channel's. By our own rule, the glass's valence edge passes over one filled level for every 20 anions, which in oxides usually puts it 0.2 to 0.7 eV under the highest, and with nitrogen can put it further. Its conduction edge passes over up to as many empty levels that are spread over fewer than ten atoms.", "run_times": ["r²SCAN and HSE06 on the channel's crystal (4 atoms): 11 s on 16 vCPUs (Intel Xeon).", "melt, quench and vibrations of the glass with PET-MAD, 6 runs (102 atoms): 931 to 2,815 s each on 4 vCPUs (AMD EPYC, Intel Xeon).", "r²SCAN relaxation of the glass in the DFT code, 6 runs (102 atoms): 165 to 732 s each on 16 vCPUs (AMD EPYC, Intel Xeon).", "levels of the glass in the DFT code, once with HSE06 and twice with dielectric-dependent PBE0, 6 runs (102 atoms): 257 to 531 s each on 16 vCPUs (AMD EPYC, Intel Xeon).", "melt and quench of the insulator on the channel with PET-MAD, 10 runs (285 atoms): 976 to 1,726 s each on 16 vCPUs (AMD EPYC, Intel Xeon).", "r²SCAN relaxation of the stack in the DFT code, 10 runs (375 atoms): 345 to 921 s each on 16 vCPUs (AMD EPYC, Intel Xeon)."]}